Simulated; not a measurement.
{"formula": "Ti2Ni3Rh3", "space_group": "Pmmm", "property": "magnetic moments under pressure", "method": {"name": "r²SCAN, from cells of slightly less and more volume with the shape and atoms relaxed, at 0 K", "program": "dft", "known_error": "In our tests of r²SCAN on three strongly magnetic metals, the net moment's fall with pressure was within 12% of the measured one in two of them, but three times too small in YFe₂, and in 29 crystals whose d ln m/d ln V was 1 or more, another meta-GGA found no magnetic order in half, and typically differed by a factor of two in the rest."}, "notes": ["The remaining notes are on the crystal's structure and ground state.", "r²SCAN can give a metal moments that are too large, or that the real one lacks, and can choose the wrong order."], "structure": {"cell": {"a": 3.736, "b": 3.808, "c": 7.198}, "sites": [["Ti", "2q", 0, 0, 0.2489], ["Ni", "1e", 0, 0.5, 0], ["Ni", "2t", 0.5, 0.5, 0.2444], ["Rh", "1b", 0.5, 0, 0], ["Rh", "1d", 0.5, 0, 0.5], ["Rh", "1g", 0, 0.5, 0.5]], "relaxed_in": "r²SCAN", "starting_structure": "a calculated one from the Alexandria database"}, "values": {"log_moment_slope_with_log_volume": 2.05, "hydrostatic_bulk_modulus_GPa": 223}, "ground_state": {"method": "r²SCAN", "program": "dft", "energy_above_hull_meV_per_atom": 5, "magnetic_order": "ferromagnetic"}, "notes_on_the_results": {"notes": ["With 2% less and more volume (steps of 0.02 in ln V), and the shape and atoms relaxed, in the same magnetic order, the pressure changes by +4.66 and −4.25 GPa, which is a bulk modulus of 223 GPa. Each 1% of volume changes a by 0.32%, b by 0.36% and c by 0.32%.", "The integral of the spin density's size, which is 0.42 μB per atom, changes by −4.22% when squeezed and by +3.97% when stretched, so d ln m/d ln V is 2.05. The net moment changes by −0.043 and +0.034 μB per formula unit."]}, "run_times": {"this_property": ["r²SCAN relaxation in a fixed cell, 6 runs (8 atoms, 810 k-points, spin-polarised): from 11 s (2 steps) to 22 s (3 steps) on 16 vCPUs, summing to 1.9 min."]}}